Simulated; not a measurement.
{"formula": "KTl2UTe4", "space_group": "P2/m", "property": "magnetic ground state among collinear orders", "method": {"name": "r²SCAN+rVV10", "program": "dft", "known_error": "On compounds of Ce, Yb and the actinides in our tests, it told rightly whether a magnet has a net moment or is an antiferromagnet in 29 of 41, and gave moments to 30 of 43 that have no magnetic order. Its competing phases and elements may have used any of our builds. Put on one zero, their energies agreed within 0.13 meV per atom in nine of ten, but about one magnetic run in fifty ended in another state."}, "notes": ["The moments are spins alone, and a site's is that within a sphere whose radius is about 0.4 of its atom's shortest bond.", "A label such as Te1 counts that element's sites, in the structure's order.", "The values with spin–orbit coupling rest on a further run, with no atom moved and the spins started along c. All the others leave it out. A small change in an actinide's spin doesn't show that the coupling matters little.", "A partly filled 5f shell has several states in r²SCAN, and a calculation can end in one that is up to 0.1 eV per atom above the lowest, with another gap and another ranking of the magnetic orders. In our tests, r²SCAN's volumes for metals with moments on uranium ran from 4% too small to 7% too large.", "The moments on uranium are the spins alone, without the orbital moment, which opposes the spin and is usually as large or larger. The real moments on uranium, and their order, may be quite different, and in many such metals they vanish.", "DFT can miss strong correlation in the 5f bands of uranium, so the real states at the Fermi level may be quite different.", "r²SCAN+rVV10 can give a metal moments that are too large, or that the real one lacks, and can choose the wrong order."], "caution": "Some of these results are doubtful; see the notes after them.", "structure": {"cell": {"a": 8.331, "b": 4.485, "c": 8.086, "beta": 107.47}, "sites": [["K", "1a", 0, 0, 0], ["Tl", "1f", 0, 0.5, 0.5], ["Tl", "1g", 0.5, 0, 0.5], ["U", "1e", 0.5, 0.5, 0], ["Te", "2m", 0.2856, 0, 0.7769], ["Te", "2n", 0.2867, 0.5, 0.2407]], "relaxed_in": "r²SCAN+rVV10", "starting_structure": "a calculated one from the Alexandria database"}, "values": {"magnetic_order": "ferromagnetic", "kind_of_order_is_decided_in_this_method": false, "net_moment_μB_per_formula_unit": 1.87, "magnetisation_T": 0.076, "site_moments_μB": {"U": 2.07, "Te1": -0.09, "Te2": -0.05}, "spin_polarisation_at_fermi_level_percent": -8, "with_spin_orbit": {"sizes_of_spin_moments_μB": {"U": 1.89}, "net_spin_moment_μB_per_formula_unit": 1.75}, "without_it_on_the_same_k_points": {"sizes_of_spin_moments_μB": {"U": 2.1}, "net_spin_moment_μB_per_formula_unit": 2.04}, "list_of_orders": [{"order": "spins opposed in all of the U–U pairs at 4.49 Å, none at 8.10 Å and none at 8.33 Å", "energy_meV_per_magnetic_atom": -67}, {"order": "spins opposed in none of the U–U pairs at 4.49 Å, none at 8.10 Å and all at 8.33 Å", "energy_meV_per_magnetic_atom": -7.2}, {"order": "spins opposed in none of the U–U pairs at 4.49 Å, all at 8.10 Å and none at 8.33 Å", "energy_meV_per_magnetic_atom": -1.2}, {"order": "parallel spins", "energy_meV_per_magnetic_atom": 0}]}, "ground_state": {"method": "r²SCAN+rVV10", "program": "dft", "energy_above_hull_meV_per_atom": 70}, "notes_on_the_results": {"notes": ["By their coarse meshes of k-points, the list's energies can be several meV off.", "The polarisation is averaged over about 0.1 eV, and is negative since it favours the minority spin.", "The magnetic order is undecided, since the states that were compared may fill their orbitals differently. The values are for the one that ends lowest.", "This is the lowest state found from nine collinear starts. The list's distances and energies, per U, are from rougher runs with fewer k-points, on the structure relaxed from parallel spins. With the two compared states relaxed and with the full k-points, the best other state lies 21 meV per U higher. The list leaves out further states, from +2.8 up.", "The rougher runs and the final ones disagree by far more than their k-points explain, so they probably reached different fillings of the orbitals. So the differences from parallel spins in the list aren't couplings of the spins, and the order is in doubt."]}}